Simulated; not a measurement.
{"formula": "TlLaSnCl6", "space_group": "P-31c", "property": "Bader charges", "method": {"name": "r²SCAN+rVV10, with Bader's analysis of the density", "program": "our DFT code", "known_error": "In our tests on over 100 crystals, our DFT code's and VASP's mean charges of an element differed by 0.01 e in the median, and by about 0.3 e at most, in perchlorates, where our DFT code's match a calculation with all the electrons."}, "notes": ["A Bader charge is not an oxidation state: in a salt it's usually smaller, and in an alloy it also counts how the atoms share the space.", "Our own script averages the atoms' charges, and gives any maximum of the density on a bond between two like atoms of a non-metal or metalloid to those atoms.", "The values leave out spin–orbit coupling.", "The remaining notes are on the crystal's structure and ground state.", "Without spin–orbit coupling, the gap in r²SCAN+rVV10 of a halide of Tl or Pb is typically about 10% too narrow."], "structure": {"cell": {"a": 7.417, "c": 12.648}, "sites": [["Tl", "2b", 0, 0, 0], ["La", "2c", "1/3", "2/3", 0.25], ["Sn", "2d", "2/3", "1/3", 0.25], ["Cl", "12i", 0.0036, 0.3682, 0.1288]], "relaxed_in": "r²SCAN+rVV10", "starting_structure": "a calculated one from the Alexandria database"}, "values": {"mean_charges_e": {"Tl": 0.79, "La": 2.11, "Sn": 1.36, "Cl": -0.71}, "mean_basin_volumes_Å3": {"Tl": 33.2, "La": 21.1, "Sn": 22.3, "Cl": 36.0}}, "ground_state": {"method": "r²SCAN+rVV10", "program": "our DFT code", "energy_above_hull_meV_per_atom": 105, "magnetic_order": "none"}, "notes_on_the_results": {"notes": ["The basins leave out 3% of the cell, where the density is under 0.001 electrons per bohr³."]}, "run_times": {"this_property": ["Our DFT code, r²SCAN+rVV10 single point with Bader charges (18 atoms, 75 k-points): 14 s on 16 vCPUs (Intel Xeon)."]}}